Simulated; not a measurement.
{"formula": "KBa2InI6", "space_group": "R3", "property": "orbital make-up of the electronic states", "method": {"name": "r²SCAN+rVV10, with Löwdin's projections of the states", "program": "our DFT code", "known_error": "In our tests on 61 crystals, our DFT code and VASP agreed within 0.05 eV on a centre and 1 point on a share nine times in ten, but another choice of orbitals often changes a share by 10 to 60% of itself, and typically moves a centre by 0.1 eV, or by 0.3 for an early metal's d and 0.7 for a metal's p."}, "notes": ["Our DFT code projects the states on free atoms' orbitals, made orthogonal by Löwdin's method, and our own script averages over energy, so counts and shares are approximate.", "A shell's centre is the mean energy of the middle 80% of its filled states, over all its element's atoms, and its marks are the means around their 10% and 90% points. Its count includes its share of the bonds, so a formally empty shell has one too.", "Energies are from the valence-band top, and states are counted down to −17 eV. A shell may have gaps between its marks, so its centre is a mean and needn't be a level. Weight in a distant band can pull a mark far out, and the centre too.", "The shares of the highest filled and the lowest empty state are means over any states that are degenerate with them. Those within 0.3 eV can differ, since a flatter band nearby can outweigh that state.", "The rest of the states lies in shells that aren't named, such as most elements' outer s, or in no orbital, as between the atoms. Most metals' empty p shells aren't projected on, so their neighbours' counts and shares take in part of that weight.", "The empty d shell of Ba is projected on for the shares, and not for the counts.", "The d shell of Ba is wide enough to take in part of the neighbours' states, so its weight in the filled states can be too high.", "These states are calculated without spin–orbit coupling, which would split Ba 5p, I 5p and In 5p.", "The remaining notes are on the crystal's structure and ground state.", "The gap of a halide in r²SCAN+rVV10 is typically 25 to 35% too narrow, by our tests."], "values": {"filled_shells": {"K 3p": {"electrons_per_atom": 6.0, "centre_eV": -13.32, "lower_mark_eV": -13.3, "upper_mark_eV": -13.1}, "Ba 5p": {"electrons_per_atom": 6.0, "centre_eV": -12.91, "lower_mark_eV": -13.1, "upper_mark_eV": -11.9}, "In 5s": {"electrons_per_atom": 2.0, "centre_eV": -2.43, "lower_mark_eV": -3.9, "upper_mark_eV": -0.1}, "In 5p": {"electrons_per_atom": 1.0, "centre_eV": null, "lower_mark_eV": null, "upper_mark_eV": -1.5}, "I 5p": {"electrons_per_atom": 5.7, "centre_eV": -1.72, "lower_mark_eV": -2.5, "upper_mark_eV": -1.1}}, "shares_within_0.3_eV_of_the_valence_band_top_percent": {"I 5p": 55, "In 5s": 39, "Ba 5d": 4, "the rest": 2}, "shares_within_0.3_eV_of_the_conduction_band_bottom_percent": {"In 5p": 38, "Ba 5d": 38, "I 5p": 6, "the rest": 18}, "shares_of_the_highest_filled_state_percent": {"I 5p": 55, "In 5s": 39, "Ba 5d": 3, "the rest": 2}, "shares_of_the_lowest_empty_state_percent": {"In 5p": 56, "Ba 5d": 9, "I 5p": 9, "the rest": 26}}, "structure": {"cell": {"a": 8.84, "c": 22.292}, "sites": [["K", "3a", 0, 0, 0], ["Ba", "3a", 0, 0, 0.2078], ["Ba", "3a", 0, 0, 0.7072], ["In", "3a", 0, 0, 0.5011], ["I", "9b", 0.0412, 0.6753, 0.7734], ["I", "9b", 0.0407, 0.3708, 0.2708]], "relaxed_in": "r²SCAN+rVV10", "starting_structure": "a calculated one from the Alexandria database"}, "ground_state": {"method": "r²SCAN+rVV10", "program": "our DFT code", "energy_above_hull_meV_per_atom": 91, "magnetic_order": "none"}, "notes_on_the_results": {"notes": ["Part of In 5p lies far down, among the s bands, which pull its lower mark down to −11.9 eV, and can pull its centre too, which comes out at −3.45 eV, so neither is given as a value.", "The highest energy at which K 3p holds most of the states is −13.30 eV, and the next band begins 0.10 eV above that. The highest energy at which Ba 5p holds most of the states is −12.85 eV, and the next band begins 0.80 eV above that."]}, "run_times": {"this_property": ["Our DFT code, r²SCAN+rVV10 single point with density of states, 2 runs (10 atoms, 4×4×4 k-mesh, 8×8×8 k-mesh for the density of states): 34 s to 2.0 min each on 16 vCPUs.", "Of these, the runs added for the analysis of the shells (methods run: r²SCAN+rVV10) used 9.1 vCPU-minutes.", "Of these, the runs added for the analysis of the band edges (methods run: r²SCAN+rVV10) used 33 vCPU-minutes.", "A calculation may also rest on runs that weren't added for it."]}}